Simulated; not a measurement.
{"formula": "LuNi2Sn", "space_group": "Fm-3m", "property": "surface energy and work function", "of": {"face": "(1 0 0)", "termination": "half a plane of Ni, with LuSn at 1.59 Å beneath it as cut"}, "method": {"name": "r²SCAN on a slab", "program": "dft", "known_error": "In our r²SCAN tests, work functions were 0.2 eV too low on average and up to 0.7 (37 faces of 16 crystals), and five elements' mean surface energies within 21% of measurement; compounds' are untested."}, "notes": ["The slab has no spin, so any moment that Ni would take up at the face is left out.", "The surface stress is rough: in our test on one face of a metal, it went from 0.8 to 1.9 N/m with the mesh and the thickness.", "The cut leaves half of one plane on each side, and a face that ends in a whole plane can have very different values.", "The cut breaks 19.9 Lu–Ni (2.75 Å), 19.9 Ni–Ni (3.17 Å), 19.9 Ni–Sn (2.75 Å) and 9.9 Lu–Sn (3.17 Å) bonds per nm², for the two new faces together.", "The slab is bare and stoichiometric. A learned potential (PET-OMat) chose its cut and starting positions, from which r²SCAN relaxed it. A reconstruction may have been missed, and no other thickness was tried.", "The values leave out spin–orbit coupling.", "The remaining notes are on the crystal's structure and ground state.", "A real form can lie above another if it is made at high pressure or temperature. DFT can also misrank two forms, as r²SCAN puts rutile above anatase, and hcp Co above bcc."], "caution": "The crystal's structure or ground state is in some doubt; see the notes after the results.", "values": {"surface_energy_J_per_m2": 1.66, "work_function_eV": 4.08, "tensile_surface_stress_averaged_over_directions_N_per_m": 0.7, "outer_atoms_move_out_from_slab_middle_A": {"Ni": -0.39}}, "structure": {"cell": {"a": 6.342}, "sites": [["Lu", "4a", 0, 0, 0], ["Ni", "8c", 0.25, 0.25, 0.25], ["Sn", "4b", 0.5, 0.5, 0.5]], "relaxed_in": "r²SCAN", "starting_structure": "a measured one from the Crystallography Open Database", "slab": {"atoms": 40, "thickness_A": 15.9, "surface_cell": {"a": 4.48, "b": 8.97, "gamma": 90.0}}}, "ground_state": {"method": "r²SCAN", "program": "dft", "energy_above_hull_meV_per_atom": 40, "magnetic_order": "none"}, "notes_on_the_results": {"notes": ["Another cut of this face gives 1.65 J/m², as the mean of its two sides.", "The remaining notes are on the crystal's structure and ground state.", "The crystal lies 40 meV per atom above another structure of this formula, one from OQMD in space group P6_3/mmc."]}, "run_times": {"this_property": ["The learned potential PET-OMat, first guess at the structure, which DFT may not use (4 atoms): 11 s on 4 vCPUs (AMD EPYC).", "The learned potential PET-OMat, screening and relaxations of candidate slabs, 3 runs (at most 112 atoms): from 33 s (1 face) to 1.8 min (8 faces) on 16 vCPUs, summing to 3.0 min.", "r²SCAN relaxation in a fixed cell, 5 runs (cell with vacuum): from 15 s (16 atoms, 81 k-points, 5 steps) to 77 s (40 atoms, 45 k-points, 5 steps) on 16 vCPUs (AMD EPYC), summing to 3.3 min.", "r²SCAN single point, 7 runs: from 18 s (16 atoms, 169 k-points, cell with vacuum) to 89 s (40 atoms, 91 k-points, cell with vacuum) on 16 vCPUs, summing to 5.0 min.", "r²SCAN single point, 3 runs (4 atoms): from 51 s (3,042 k-points) to 58 s (3,393 k-points) on 4 vCPUs, summing to 2.8 min.", "Together these used 3.2 vCPU-hours.", "These runs were for 5 cuts of its faces together."]}}